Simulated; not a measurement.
{"formula": "AgBSe2", "space_group": "I-42d", "property": "point defect", "of": {"defect": "Ag vacancy"}, "method": {"name": "r²SCAN supercell at one k-point, searched from several starting structures in PBEsol, corrected for its size, and set against HSE06's band edges", "program": "VASP 6.6.1, with our DFT code for the band edges and the permittivity, and pydefect 0.10.1 for the correction"}, "notes": ["Charges from +1 to −1 were calculated, in a supercell of 48 atoms whose images lie 10.2 Å apart. There, at one mean-value k-point, away from Γ, VASP relaxed seven defect structures with PBEsol, and then, with r²SCAN, the best at each charge that the defect held. A relaxation stops, often at its first step in the second functional, once it is predicted to gain under 4 meV more in the first or 8 meV in the second, and that gain is counted. One that runs out of steps may have up to 50 meV left. The size correction (after Kumagai and Oba) uses a static permittivity of 9.3 to 10.8 by axis.", "The remaining notes are on the crystal's structure and ground state.", "r²SCAN puts Cu's and Ag's filled d levels too high, so such a compound's gap is typically 0.6 to 1.1 eV too narrow, and can close."], "caution": "Some of these results are doubtful; see the notes after them.", "structure": {"cell": {"a": 5.79, "c": 9.119}, "sites": [["Ag", "4a", 0, 0, 0], ["B", "4b", 0, 0, 0.5], ["Se", "8d", 0.3302, 0.25, 0.125]], "relaxed_in": "r²SCAN", "starting_structure": "a calculated one from the Alexandria database"}, "values": {"host_band_gap_eV": 2.62, "stable_charges": [0, -1], "transition_levels": [{"charges": "0/-1", "above_valence_band_eV": 0.06, "below_conduction_band_eV": 2.56, "kind": "shallow acceptor"}], "formation_energy_with_fermi_level_at_valence_band_top_eV": {"0": 0.51, "-1": 0.56}, "formation_energy_with_fermi_level_in_mid_gap_eV": -0.75, "growth_for_these_energies": {"favours_the_defect": "most", "chemical_potentials_from_elements_at_0_K_eV": {"Ag": -0.15}, "in_equilibrium_with": ["the phases into which the crystal would decompose, in its place", "solid BSe from our own calculations", "solid BSe₂ from the Materials Project", "solid Ag₈BSe₆ (structure by analogy)"]}}, "ground_state": {"method": "r²SCAN", "program": "our DFT code", "energy_above_hull_meV_per_atom": 54, "magnetic_order": "none"}, "notes_on_the_results": {"notes": ["Aligned by the mean electrostatic potential, HSE06's valence-band top lies 0.35 eV below r²SCAN's, and its conduction-band bottom 0.13 eV above r²SCAN's, whose gap is 2.13 eV with the supercell's settings. Unless it is said below, a deep level stays put while those edges move, so its depth changes by that edge's shift.", "The level (0/−1) is shallow: no deeper state of its hole was found by a search that began in PBEsol, and a hydrogen-like model with a calculated band mass of 0.43 free-electron masses binds it by roughly 0.056 eV.", "At a charge of −1, its 4 nearest Se (at first 2.66 Å away) move about 0.15 Å inwards.", "These energies put the crystal 54 meV per atom above its competing phases of other formulas, so it is taken as level with them, which narrows the chemical potentials' range or fixes them.", "With the Fermi level at the valence-band top, the formation energy is 0.72 eV at a charge of +1. By these runs that charge is never stable, and in a larger cell the defect may not keep it.", "With the Fermi level less than 2.06 eV below the conduction-band bottom its energy is below zero, so it would form until it had pushed the Fermi level back. No growth is in equilibrium with so unstable a crystal. Its own atoms' chemical potentials are on average 0.05 eV higher than those that are used, and one element's may be many times that, which would shift the formation energies, but not the levels.", "HSE06 often makes so wide a gap too narrow, by a few tenths of an eV or, in the widest, by over 2 eV, so levels may lie further from one edge or both than is given, and one just inside the true gap may be missed. The edges' error also passes into the formation energies of charged states, and of those with a shallow or localised carrier."], "on_the_method": {"known_error": "This sort of defect wasn't checked systematically, but donors' levels deeper than 0.1 eV were 0.4 eV from measured ones on average, and anion vacancies' 0.6 eV; formation energies were 0.5 eV off for Schottky and Frenkel pairs, nearly all in halides, and a like calculation of neutral oxygen vacancies was 0.8 eV off."}}, "run_times": {"this_property": ["Our DFT code, r²SCAN single point (8 atoms, 75 k-points): 8 s on 4 vCPUs (Intel Xeon Platinum 8488C).", "Our DFT code, HSE06 single point with band energies (8 atoms, 75 k-points, bands at 5 k-points): 72 s on 16 vCPUs (Intel Xeon).", "Our DFT code, r²SCAN single point with band energies (8 atoms, 5×5×5 k-mesh, bands at 4 k-points): 7 s on 4 vCPUs (Intel Xeon).", "Our DFT code, r²SCAN DFPT Γ-point phonons, permittivity and Born charges with their ground state (8 atoms, 5×5×5 k-mesh, further k-points of its own for the field's response): 32 s on 16 vCPUs (AMD EPYC).", "pydefect, finite-size charge corrections, 6 runs: 1 to 2 s each on 4 vCPUs (AMD EPYC), summing to 10 s.", "Its runs, timed or not, include those on the perfect crystal, and any on an element, but not those behind its hull of competing phases."]}}